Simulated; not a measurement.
{"compound": "Co(C6H10)(C5H5)", "formula": "C11H15Co", "g_per_mol": 206.2, "ligands_with_charges_guessed_from_their_bond_lengths": {"C6H10": "C=C(C)C(=C)C, bound by 4 C", "C5H5": "c1cc[cH-]c1, bound by 5 C"}, "crystal": "The start is a measured structure (at 150 K, Hamilton et al., 2016, doi:10.1021/acs.inorgchem.6b01146; COD 4348384). As it's used here, it's in P2_1/c and is made of molecules, with 4 C11H15Co in a primitive cell.", "method": "Plane-wave PAW DFT in VASP 6.6.1, at 520 eV, without spin–orbit coupling. rev-vdW-DF2 relaxed the crystal, with its cell and in its starting symmetry unless a mode at Γ proved clearly unstable, and the free molecule. r²SCAN-D4, r²SCAN+rVV10 and, in all but the dearest crystals, PBE0-D4 are single points on those structures. The compound is taken to stay this crystal and to evaporate whole: melting, other crystal forms, the loss of a ligand and decomposition weren't calculated, so a value doesn't show that it can be sublimed. Each molecule is in a cube that keeps it over 9 Å from its images, with a dipole correction. The crystal's k-mesh is 2×2×2 for its energies, in a primitive cell of 7.4×11.3×11.2 Å, and repeats over at least 10.5 Å for its relaxation. PBE0's exact exchange is cut off at 7 Å in both phases. No larger or smaller molecule was tried in the vapour. Every method shares rev-vdW-DF2's harmonic vibrations. The crystal has no thermal expansion or disorder, which overstates the entropy of sublimation and the pressure. The gas is ideal, with one conformer and any mirror image. Above its melting point the real pressure is the liquid's, which is lower. The vibrations come from finite differences, of 0.007 Å in the gas and 0.015 Å in the crystal, in a cell of 216 atoms at one k-point, with Phonopy and no dipole–dipole correction. Imaginary modes count as real, and none as under 8 cm⁻¹. By our own approximation, each group that can turn has a weak further spring, so that its entropy tends to a free rotor's and doesn't grow without limit.", "known_errors": ["In a check against measurements, rev-vdW-DF2 met our marks for enthalpies and temperatures, but missed our mark for changes between like compounds. They're mostly halides, carbonyls, cyclopentadienyls and β-diketonates, with no amide or alkoxide. Some vibrations, single points and gases' shapes were redone after its first scores.", "On 69 measured crystals the enthalpy's mean error was 13% in rev-vdW-DF2, 13% in r²SCAN-D4, 19% in r²SCAN+rVV10 and 11% in PBE0-D4, with biases of +8%, +3%, +17% and +3%. Part of that is the measurements', as two of one compound differ by 13% on average, in the 39 that have several. In rev-vdW-DF2 the change between 92 like pairs was off by 14 kJ/mol (81% of its mean size), with the right sign in 40 of the 53 changes of 10 kJ/mol or more.", "On 29, the kelvins at which a measured pressure is reached were off by 8%, 12%, 8% and 12%, in that order of methods, and the pressures by a mean 1.0, 1.6, 1.0 and 1.7 powers of ten. For the 16 metal-organics, hypothetical packings included, log10 of the calculated pressure over the measured one averaged +1.2, +1.9, +0.1 and +2.4, and 9 M(acac)3's entropies of sublimation were 12 to 20% too high, which r²SCAN+rVV10's high enthalpies offset.", "Hypothetical packings were off by 24% in 25 enthalpies and 15% in 6 temperatures, in rev-vdW-DF2. The worst temperature, ZrBr4's, was off by -44%.", "A second DFT program, our DFT code, repeated 44 early crystals' static energies on the same structures. It differed by a mean 1.5% in r²SCAN+rVV10, but was always lower in rev-vdW-DF2: by 4 to 7% for compounds with carbon, and by up to 18% for halides.", "In small crystals, 680 eV (six tested) or finer grids (five) moved the static energies by 0.6% at most. Another 3 Å on the least vacuum and the mesh's least repeat (eleven) moved them by up to 0.3%, or 2% in SbI3. A larger cell for the vibrations moved six crystals' entropies by up to 1.6%, and their lowest optical modes by up to 7%, but in 39 whose first cell had forces of over 0.04 eV/Å it moved the entropy by up to 6%, and in 17 of those a low mode by 10 to 58%. ", "For a random 30 early molecules of over 35 atoms, a longer search of the gas's shapes, from another seed, gained at most 0.6 kJ/mol (0.3% of the static energy). "], "spin": {"net_unpaired_electrons": "0", "about": "No other spin of the crystal's own molecule was calculated."}, "sublimation": [{"change": "Co(C6H10)(C5H5), crystal → Co(C6H10)(C5H5), gas", "static_energy_kJ_per_mol": {"rev-vdW-DF2": 88.8, "r²SCAN-D4": 81.7, "r²SCAN+rVV10": 93.8, "PBE0-D4": 78.8, "range": "15.0 kJ/mol, 17% of their mean size"}, "enthalpy_at_298_K_kJ_per_mol": {"rev-vdW-DF2": 82.7, "r²SCAN-D4": 75.6, "r²SCAN+rVV10": 87.7, "PBE0-D4": 72.7, "range": "15.0 kJ/mol, 19% of their mean size"}, "entropy_at_298_K_and_1_bar_J_per_mol_K": 203, "zero_point_change_kJ_per_mol": -3.5}], "vapour_pressure_over_the_crystal": {"°C": [0, 25, 50, 100], "log10_Pa": {"r²SCAN-D4": [1.2, 2.4, 3.4, 5.0], "r²SCAN+rVV10": [-1.2, 0.3, 1.4, 3.3], "PBE0-D4": [1.7, 2.9, 3.9, 5.4]}, "K_at_which_it_is_133_Pa_(1_Torr)": {"rev-vdW-DF2": 320, "r²SCAN-D4": 293, "r²SCAN+rVV10": 340, "PBE0-D4": 282, "range": "58 K, 19% of their mean size"}}, "parts_of_the_first_static_energy_kJ_per_mol": {"parting_the_rigid_molecules_in_rev-vdW-DF2": 90.1, "their_relaxing_in_the_gas_in_rev-vdW-DF2": -1.3, "the_D4_term_of_r²SCAN-D4": 50.2, "the_D4_term_of_PBE0-D4": 82.6}, "in_rev-vdW-DF2": {"mean_bonds_Å": {"measured": {"Co–C": 2.038}, "relaxed_crystal": {"Co–C": 2.027}, "gas": {"Co–C": 2.026}}, "crystal": {"density_g_per_cm3": 1.475, "short_contacts_between_molecules_Å": {"C···H": 2.71, "H···H": 2.2, "C···C": 3.62, "Co···C": 4.16}, "lowest_optical_modes_at_Γ_cm-1": "26 29 35 43 44 52 54 54 55 61 63 64", "space_group": "P2_1/c", "hall_symbol": "-P 2ybc", "cell_Å_and_degrees": [11.314, 7.443, 11.233, 90.0, 100.955, 90.0], "fractional_sites": "Co 0.7194 0.8341 0.6833; C 0.9742 0.8417 0.8450; C 0.7901 0.1411 0.8690; C 0.8741 0.8393 0.6203; C 0.7175 0.0960 0.6399; C 0.6927 0.5673 0.7130; C 0.6227 0.6227 0.5977; C 0.6548 0.6701 0.8065; C 0.5439 0.7626 0.6206; C 0.5642 0.7927 0.7498; C 0.8867 0.9166 0.7393; C 0.8012 0.0566 0.7500; H 0.0641 0.9030 0.8496; H 0.9858 0.6960 0.8346; H 0.9468 0.8660 0.9322; H 0.8100 0.0467 0.9456; H 0.6986 0.1942 0.8644; H 0.8537 0.2550 0.8900; H 0.8668 0.9231 0.5388; H 0.9218 0.7125 0.6145; H 0.7476 0.1162 0.5538; H 0.6380 0.1749 0.6492; H 0.7624 0.4645 0.7258; H 0.6298 0.5679 0.5095; H 0.6906 0.6607 0.9036; H 0.4814 0.8373 0.5526; H 0.5192 0.8946 0.7947"}, "gas": {"Co(C6H10)(C5H5)": {"search": "The learned potential OrbMol-v2 relaxed 16 shaken starts, with any groups turned, and no other isomer tried. DFT relaxed the shape that it has in the crystal's start, and the potential's lowest. They ended within 0.3 kJ/mol. One ring was then turned halfway to its next atom and it was relaxed again, which gained under 0.3 kJ/mol, if anything.", "ligand_atoms_at_bonding_distance": "Co has 9 C", "dipole_D": 0.99, "symmetry_within_0.3_Å_with_its_nearly_free_rotors_taken_as_round": {"symmetry_number": 1}, "lowest_modes_cm-1": "7 110 125 153 157 214 239 305 326 363 404 413", "structure_Å": "Co -0.192 0.188 -0.229; C 1.928 -2.075 0.047; C 1.979 0.317 1.998; C 1.083 -0.365 -1.675; C 1.127 1.684 -0.004; C -1.857 -0.800 -0.852; C -2.046 0.621 -0.965; C -1.621 -1.122 0.524; C -1.884 1.168 0.346; C -1.632 0.094 1.266; C 1.583 -0.670 -0.364; C 1.608 0.447 0.547; H 3.012 -2.253 -0.077; H 1.404 -2.800 -0.592; H 1.676 -2.291 1.095; H 1.686 -0.650 2.432; H 1.508 1.117 2.588; H 3.072 0.418 2.123; H 1.431 0.508 -2.235; H 0.823 -1.219 -2.310; H 1.462 2.049 -0.979; H 0.902 2.482 0.711; H -1.879 -1.510 -1.675; H -2.256 1.174 -1.876; H -1.438 -2.118 0.923; H -1.926 2.224 0.602; H -1.458 0.200 2.334"}}}, "doubts": ["Some of these results are doubtful; see the notes after them."], "notes_on_the_results": {"doubts": ["Free Co(C6H10)(C5H5) has 1 mode under 15 cm⁻¹ in size. Unless it's only a group's turning, such a mode swings too far in the harmonic model, and each may overstate the pressure two to four times."]}, "run_times": ["r²SCAN single point on a molecule, to choose its spin, in VASP (27 atoms): 53 s on 16 vCPUs (AMD EPYC).", "rev-vdW-DF2 relaxation of a crystal and its cell in VASP (108 atoms): 430 s on 16 vCPUs (Intel Xeon).", "rev-vdW-DF2 force constants of a crystal by finite differences in VASP, 4 runs (216 atoms): 2,314 to 3,265 s each on 32 vCPUs (AMD EPYC).", "phonons and free energies from the force constants, in Phonopy (108 atoms): 4 s on 4 vCPUs (Intel Xeon).", "single points on a crystal, up to r²SCAN+rVV10, in VASP (108 atoms): 497 s on 16 vCPUs (AMD EPYC).", "single points on a crystal, up to PBE0, in VASP (108 atoms): 3,177 s on 16 vCPUs (AMD EPYC).", "rev-vdW-DF2 single point on a molecule in its crystal's shape, in VASP (27 atoms): 135 s on 16 vCPUs (AMD EPYC).", "a search of a molecule's shapes, with the learned potential OrbMol-v2 (27 atoms): 35 s on 8 vCPUs (Intel Xeon).", "rev-vdW-DF2 relaxation of a molecule in VASP, 3 runs (27 atoms): 382 to 812 s each on 16 vCPUs (AMD EPYC, Intel Xeon).", "rev-vdW-DF2 force constants of a molecule by finite differences in VASP, 3 runs (27 atoms): 1,369 to 1,730 s each on 16 vCPUs (AMD EPYC).", "single points on a molecule, up to r²SCAN+rVV10, in VASP (27 atoms): 153 s on 16 vCPUs (Intel Xeon).", "single points on a molecule, up to PBE0, in VASP (27 atoms): 145 s on 16 vCPUs (AMD EPYC)."]}